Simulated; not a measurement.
{"formula": "Hg3BeSe4", "space_group": "I-42m", "property": "spin–orbit splittings at the band edges", "method": {"name": "r²SCAN with spin–orbit coupling", "program": "dft", "known_error": "In our tests on 11 semiconductors with no atom heavier than tellurium, r²SCAN's split-off energies were typically 5% under the measured ones (in Carrier and Wei, arXiv:cond-mat/0403409), while its gaps are usually too narrow, and its spin splittings have had only one test against measurement (Sakano et al., arXiv:1205.3005)."}, "notes": ["The bands, and so the gap, were made self-consistent with spin–orbit coupling, with no atom moved.", "The remaining notes are on the crystal's structure and ground state.", "The ground state's two gaps alone don't show whether spin–orbit coupling has inverted the bands."], "caution": "Some of these results are doubtful; see the notes after them.", "values": {"r²SCAN_gap_without_the_coupling_eV": 0.33, "r²SCAN_gap_with_the_coupling_eV": 0.24, "valence_top_at": "Γ", "conduction_bottom_at": "Γ", "valence_split_off_energy_eV": 0.29, "valence_spin_splitting_meV": 0, "valence_spin_splitting_coefficient_α_eV_Å": 0.11, "conduction_spin_splitting_meV": 1, "conduction_spin_splitting_coefficient_α_eV_Å": 0.22}, "structure": {"cell": {"a": 5.893, "c": 11.668}, "sites": [["Hg", "2a", 0, 0, 0], ["Hg", "4d", 0, 0.5, 0.25], ["Be", "2b", 0, 0, 0.5], ["Se", "8i", 0.2189, 0.2189, 0.3887]], "relaxed_in": "r²SCAN+rVV10", "starting_structure": "a calculated one from the Alexandria database"}, "ground_state": {"method": "r²SCAN+rVV10", "program": "dft", "energy_above_hull_meV_per_atom": 37, "magnetic_order": "none"}, "notes_on_the_results": {"notes": ["In so narrow a gap the coupling may have inverted the bands, which this calculation doesn't check.", "r²SCAN's gap with the coupling, 0.24 eV, is well under HSE06's with spin–orbit coupling, 0.68, which can make the spin splittings many times too large.", "Without the coupling, the valence edge at Γ has three levels within 153 meV. With it, the second pair of levels there lies 76 meV lower than the first, and the third 360 meV lower. That fits one threefold level which the crystal field has split, with a split-off energy of 292 meV, though the levels' orbitals weren't examined.", "Without the coupling, the conduction edge isn't a threefold level that lies clear of the other bands, so it gets no split-off energy.", "Spins at the valence edge: the band's two branches lie within 1 meV of each other. Near Γ they part by 2αk, with a linear coefficient α of 0.11 eV Å across [0 0 1] and next to nothing along it. The two branches carry next to no spin.", "Spins at the conduction edge: the band's two branches lie within 1 meV of each other. Near Γ they part by 2αk, with a linear coefficient α of 0.22 eV Å across [0 0 1] and next to nothing along it. The spins turn the opposite way to k as k goes round the point, in Dresselhaus's pattern. Their component along any one axis makes up at most 50% of their squared length, with each direction of k weighted by its splitting squared.", "The remaining notes are on the crystal's structure and ground state.", "In r²SCAN+rVV10, a gap as narrow as this crystal's is often half the real one, or less."]}, "run_times": {"this_property": ["r²SCAN single point, 2 runs (8 atoms): 4 s (75 k-points) and 12 s (200 k-points) on 4 vCPUs (AMD EPYC).", "r²SCAN single point with band energies, 3 runs (8 atoms, 147 k-points): from 14 s (bands at 3 k-points) to 17 s (bands at 70 k-points) on 4 vCPUs (AMD EPYC), summing to 46 s.", "r²SCAN+SOC single point with band energies (8 atoms, 75 k-points, with a search for the band edges): 73 s on 16 vCPUs (AMD EPYC).", "Together these used 24 vCPU-minutes."]}}